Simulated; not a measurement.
{"fragment": "CHCHO", "formula": "C2H2O", "face": "Mo(110)", "about": "Part of a network of reactions for the thermal atomic layer deposition of Mo on itself. The slab was cut from the crystal at rev-vdW-DF2's lattice (a = 3.149 Å), and is 6.7 Å thick, with its lowest 50% of atoms held. In rev-vdW-DF2's tests of this slab with Cl, CO and an adatom, a finer k-mesh than the energies' moved an energy of adsorption by up to 0.03 eV (1.5%), a wider cell (where the site was the same) by 0.02 eV (0.8%), and more held layers by 0.02 eV (0.9%), where the percentages are of those energies' mean size. ", "method": "Plane-wave PAW DFT. rev-vdW-DF2 made the structures and vibrations, from starts that learned potentials proposed, and r²SCAN+rVV10, optB88-vdW and RPBE are single points on those structures. optB88-vdW is close kin to rev-vdW-DF2, so their agreement shows little, and RPBE has no dispersion, so it binds large fragments too weakly. A star marks what is adsorbed. Each fragment is alone in its cell on a clean face, where a film that grows is crowded and rough. Energies are electronic, with no zero-point energy unless they say so. The slab is Mo64, with its lowest 32 atoms held, in a cell of 1.12 nm² by 22.5 Å, with a dipole correction. Its k-mesh is 2×2 shifted for structures and 3×3 for energies, which are extrapolated from a Gaussian smearing of 0.2 eV. Each energy had a search for lower electronic states. rev-vdW-DF2's also tested for a magnet, and the other methods have spin only where it found one. Free molecules and solids were relaxed in rev-vdW-DF2 too, in cells and meshes of their own, and each method has one cutoff for them and the slab. Atoms count as bonded within 1.22 times the sum of their covalent radii plus 0.1 Å, and hollows of different stacking aren't told apart. Wavenumbers are with the slab held still, so by the reduced mass the stretch of a bond to one of its atoms is too low, by up to about half where that atom is much the lighter.", "search": "The learned potential PET-MAD relaxed 112 starts, which were made by docking it at random sites. It then tried 64 changes to the lowest. Another learned potential relaxed 144 more starts. DFT relaxed 5 of the proposed structures.", "known_errors": ["Against 9 binding energies of H, O and small molecules on Ru, Rh and Ir, derived from measurements, the mean absolute error was 0.33 eV (29% of the mean size) in rev-vdW-DF2, 0.49 (43%) in r²SCAN+rVV10, 0.33 (29%) in optB88-vdW and 0.29 (25%) in RPBE. In rev-vdW-DF2, all of them were too strong. RPBE's error is mostly that of NH₃ and two alkanes, which it binds too weakly or not at all. In rev-vdW-DF2, 7 differences between them of over 0.2 eV (0.61 on average) were 25% off, and 100% had the right sign. So rev-vdW-DF2 missed our pass mark (0.2 eV and 25%, with differences under 50% off and 85% right in sign). Trends between faces are barely tested. No measured case had a halogen, a precursor or a large ligand, or was on Mo or a compound.", "A random 75 early fragments were searched again, about three times as hard and from another seed. In rev-vdW-DF2 that found a state over 0.1 eV lower (3% of a mean formation energy) in 6 of them, by at most 0.8 eV. The larger ones among them had had about 50 to 65 starts on PET-MAD, where later ones have 112."], "first_starts_that_became_something_else_on_PET-MAD": {"CHCO* + H*": 2}, "formation_energy_eV": {"reaction": "2 CH4(g) + H2O(g) → CHCHO* + 4 H2(g)", "rev-vdW-DF2": 0.92, "r²SCAN+rVV10": 1.09, "optB88-vdW": 0.86, "RPBE": 2.03, "range": "1.17 eV, 96% of their mean size (0.23 eV without RPBE)", "signs": "agree"}, "in_rev-vdW-DF2": {"bonded": "C to 2 Mo; C to 1 Mo; O to 2 Mo", "bonds_to_the_slab_Å": {"C1–Mo(s)": [2.15, 2.31], "C3–Mo(s)": [2.46], "O5–Mo(s)": [2.12, 2.16]}, "own_bonds_Å": {"C1–H2": 1.1, "C1–C3": 1.39, "C3–H4": 1.1, "C3–O5": 1.38}, "bader_charge_e": -1.18, "bader_charges_e": {"C1": -0.51, "H2": 0.03, "C3": 0.35, "H4": 0.06, "O5": -1.12}, "work_function_eV": {"clean": 4.84, "with_it": 4.63}, "d_band_centre_of_the_bonded_atoms_when_clean_eV": -0.21, "largest_move_of_a_slab_atom_Å": 0.12, "wavenumbers_cm-1": "98 208 275 301 402 469 611 697 821 921 1118 1246 1351 2947 3033", "poses_and_their_eV_above_it_on_the_structures_mesh": [["C to 3 Mo (×2); O to 2 Mo", -0.02], ["C to 2 Mo; C to 1 Mo; O to 2 Mo", 0.0], ["C to 3 Mo (×2); O to 3 Mo", 0.03], ["C to 3 Mo; C to 1 Mo; O to 2 Mo", 0.07], ["C to 3 Mo; C to 2 Mo; O to 2 Mo", 0.19]], "structure_Å": "C1 0.00 0.00 1.79; H2 -0.06 0.86 2.48; C3 0.98 -0.93 2.13; H4 1.68 -0.81 2.97; O5 0.93 -2.23 1.66; Mo(s) -1.34 0.15 0.12; Mo(s) 1.45 0.21 0.00; Mo(s) -0.49 -2.45 0.05; Mo(s) 2.32 -2.49 0.08"}, "run_times": ["a search for a fragment's poses with the learned potential PET-MAD (69 atoms): 223 s on 16 vCPUs (AMD EPYC).", "relaxations with a learned potential, and not DFT (69 atoms): 21 s on one shared H100.", "rev-vdW-DF2 relaxation of a slab, 6 runs (64 to 69 atoms): 29 to 93 s each on 16 vCPUs (AMD EPYC).", "rev-vdW-DF2 single point on a slab, with a search for lower electronic states, 4 runs (64 to 69 atoms): 19 to 396 s each on 16 vCPUs (AMD EPYC).", "r²SCAN+rVV10 single point on a slab, with a search for lower electronic states, 2 runs (64 to 69 atoms): 123 to 148 s each on 16 vCPUs (AMD EPYC).", "optB88-vdW single point on a slab, with a search for lower electronic states, 2 runs (64 to 69 atoms): 37 to 44 s each on 16 vCPUs (AMD EPYC).", "RPBE single point on a slab, with a search for lower electronic states, 2 runs (64 to 69 atoms): 32 to 38 s each on 16 vCPUs (AMD EPYC).", "rev-vdW-DF2 force constants of an adsorbate by finite differences in the DFT code (69 atoms): 393 s on 16 vCPUs (AMD EPYC)."]}